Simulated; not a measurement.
{"formula": "WN2", "space_group": "Fd-3m", "property": "band gap", "method": {"name": "HSE06, without phonons or spin–orbit coupling, but for the values that name the coupling", "program": "dft", "known_error": "In our tests on 150 semiconductors to which it gave 1 to 4 eV, HSE06 missed the measured gap by 0.3 eV on average, and was up to about 1 eV too narrow in ionic ones."}, "notes": ["The change that spin–orbit coupling makes to the gap is from HSE06 made self-consistent with it.", "In our tests on 16 gaps under 4 eV, HSE06 with the coupling was 0.2 eV narrower than measured on average, and it can be 1 eV narrower in an ionic crystal."], "caution": "The crystal's structure or ground state is in some doubt; see the notes after the results.", "values": {"band_gap_eV": 1.4, "gap_type": "direct", "valence_top_at": "Γ", "conduction_bottom_at": "Γ", "least_direct_gap_eV": 1.4, "band_gap_with_spin_orbit_eV": 1.34, "least_direct_gap_with_spin_orbit_eV": 1.34}, "structure": {"origin_choice": 2, "cell": {"a": 8.504}, "sites": [["W", "8a", 0.125, 0.125, 0.125], ["N", "16c", 0, 0, 0]], "relaxed_in": "r²SCAN", "starting_structure": "a calculated one from the Materials Project"}, "ground_state": {"method": "r²SCAN", "program": "dft", "energy_above_hull_meV_per_atom": 166, "band_gap_eV": 0.96, "band_gap_with_spin_orbit_eV": 0.9, "magnetic_order": "none"}, "notes_on_the_results": {"notes": ["The valence bands are as high at L, to within 0.01 eV.", "The remaining notes are on the crystal's structure and ground state.", "The crystal's relaxation began in space group Pna2_1 with 12 atoms in the primitive cell, and ended within 0.03 Å of the higher symmetry of space group Fd-3m.", "Another structure of this formula, one from the Materials Project in space group P6_3/mmc, lies 59 meV per atom below the crystal."]}, "run_times": {"this_property": ["HSE06 single point with band energies, 2 runs (6 atoms, bands at 1 k-point): 8 s (3×3×3 k-mesh) and 18 s (5×5×5 k-mesh) on 16 vCPUs (AMD EPYC).", "HSE06 single point (6 atoms, 5×5×5 k-mesh): 40 s on 16 vCPUs (AMD EPYC).", "HSE06+SOC single point with band energies (6 atoms, 3×3×3 k-mesh, bands at 1 k-point): 37 s on 16 vCPUs (AMD EPYC).", "Together these used 27 vCPU-minutes."]}}